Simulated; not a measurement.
{"formula": "Sc3GaO6", "space_group": "R-3", "property": "electronic permittivity and Born charges", "method": {"name": "HSE06 perturbation theory, with the ions held, on the structure from r²SCAN", "program": "dft", "known_error": "In our tests of HSE06 on 19 crystals without moments, the electronic permittivity was typically 2% from the measured one, and at worst 35% too low."}, "notes": ["The indices and the reflectance, at normal incidence, hold well below the gap and above the vibrations, and the polarisability is by Clausius and Mossotti's relation. A single permittivity is a mean over directions, and the single index and the reflectance follow from the mean electronic permittivity. The principal indices are listed lowest first, and the birefringence is their spread.", "Tensors have x along a and y in the plane of a and b, and a Born tensor is that of the atom at its site's listed position, with a row for each direction of the field. An element's sites are numbered in the structure's order.", "The structure's stability wasn't tested in HSE06.", "The remaining notes are on the crystal's structure and ground state.", "The gap in r²SCAN is typically 20 to 30% too narrow, by our tests."], "caution": "The crystal's structure or ground state is in some doubt; see the notes after the results.", "structure": {"cell": {"a": 8.772, "c": 10.228}, "sites": [["Sc", "18f", 0.0421, 0.2674, 0.2057], ["Ga", "3a", 0, 0, 0], ["Ga", "3b", 0, 0, 0.5], ["O", "18f", 0.0253, 0.2076, 0.4006], ["O", "18f", 0.0272, 0.1867, 0.8791]], "relaxed_in": "r²SCAN", "starting_structure": "a calculated one from the Alexandria database"}, "values": {"electronic_permittivity": 3.88, "refractive_index": 1.97, "principal_refractive_indices": [1.96, 1.976, 1.976], "birefringence": 0.015, "reflectance_below_the_gap": 0.107, "electronic_polarisability_Å3_per_formula_unit": 13.3, "electronic_permittivity_tensor": [[3.9, 0, 0], [0, 3.9, 0], [0, 0, 3.84]], "born_charges_e": [{"site": "Sc", "mean": 3.62, "tensor": [[3.94, 0.05, 0.12], [0.07, 3.39, 0.06], [0.1, -0.16, 3.53]]}, {"site": "Ga1", "mean": 3.28, "tensor": [[3.08, -0.03, 0], [0.03, 3.08, 0], [0, 0, 3.69]]}, {"site": "Ga2", "mean": 3.37, "tensor": [[3.62, 0.15, 0], [-0.15, 3.62, 0], [0, 0, 2.88]]}, {"site": "O1", "mean": -2.35, "tensor": [[-2.11, -0.1, -0.01], [-0.05, -2.11, 0.24], [0.08, 0.28, -2.84]]}, {"site": "O2", "mean": -2.38, "tensor": [[-2.61, 0.05, -0.1], [0.02, -2.73, 0.17], [-0.11, 0.14, -1.79]]}]}, "ground_state": {"method": "r²SCAN", "program": "dft", "energy_above_hull_meV_per_atom": 11, "magnetic_order": "none"}, "notes_on_the_results": {"notes": ["The remaining notes are on the crystal's structure and ground state.", "Learned potentials relaxed some other structures of this formula and put them higher, and DFT didn't calculate them, so one may still be lower."]}, "run_times": {"this_property": ["HSE06 single point (20 atoms, 3×3×3 k-mesh): 67 s on 16 vCPUs (AMD EPYC).", "HSE06 DFPT permittivity and Born charges with their ground state (20 atoms, 3×3×3 k-mesh): 9.5 min on 16 vCPUs (Intel Xeon).", "Together these used 2.8 vCPU-hours."]}}